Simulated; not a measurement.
{"material": "Cmcm ZrSi₂(021) on I4₁/amd Sn(100)", "family": "joints between two conductors", "design": {"substrate": "Sn", "film": "ZrSi2", "fit": 1}, "method": "One abrupt interface between two stoichiometric slabs in vacuum, at 0 K, with the film strained to the substrate. Indices are on the axes of each space group's standard setting. Each crystal was relaxed beforehand in r²SCAN+rVV10 in VASP. The learned potential PET-MAD ranked its faces and endings, and with D3 chose the arrangement, and but for magnetic metals and some other magnets set the film's thinning and inner displacements and each slab's far face, which DFT holds as they are. r²SCAN+rVV10 in our DFT code (PAW, 480 eV, dipole correction) relaxed up to 6 Å on each side of the interface, and the same atoms of each slab alone, for up to three pairs of endings. The values are those of the pair with the highest work of separation less the cost of its two cuts, which is the potential's less what the bare slabs gain in DFT.", "check_against_measurements": {"summary": "The works were compared with published values for 30 pairs. The 6 pairs of solid elements, whose values rest on estimated surface energies, were 0.27 J/m² off (root mean square), but the 24 of a metal on a carbide, nitride or boride, mostly measured as liquid drops and then raised by 28% (the median by which the solid metals' calculated surface energies exceed their liquids' measured surface tensions), were 1.3 J/m² too high on average, and their differences hardly beat predicting none (1.15 against 1.26 J/m²). The work functions of 41 faces, nearly all of elements, were 0.31 eV off, and 0.11 eV too low on average. Works between other compounds, and the distance, are unchecked. About a fifth of the library was added after this comparison: most of its magnets, ordered alloys and semimetals, every crystal of over 24 atoms, and those with Pr, Nd or a noble gas.", "properties": {"work of separation": {"bar": "missed, with an error in a change of 1.18 J/m², against a bar of 0.45 and 1.44 for predicting no change", "least_change_taken_as_resolved": "1.45 J/m²"}, "contact potential": {"bar": "missed, with an error in a change of 0.41 eV, against a bar of 0.30 and 0.82 for predicting no change", "least_change_taken_as_resolved": "0.45 eV"}}}, "warnings": ["Nothing tests how far the two crystals would react in time, or whether this interface could be grown. Other faces, endings or oxygen contents can give very different values."], "substrate": {"formula": "Sn", "space_group": "I4_1/amd", "lattice_lengths_A": [5.836, 5.836, 3.185], "face": "(100)", "cells_in_the_ending": 1, "outer_planes_before_relaxing": "Sn₂, Sn₂ at 2.9 Å", "bare_work_function_eV": 4.06}, "film": {"formula": "ZrSi2", "space_group": "Cmcm", "lattice_lengths_A": [3.682, 14.811, 3.664], "face": "(021)", "cells_in_the_ending": 1, "outer_planes_before_relaxing": "Si, Si at 0.3 Å, Zr₂ at 1.2 Å, Si at 2.0 Å", "on_the_relaxed_bare_face": "each element's outermost atom lies at a depth of 0.0 Å for Si and 1.1 Å for Zr", "note": "The lattice lengths are the unstrained crystal's, and the bare levels the strained film's.", "bare_work_function_eV": 4.91}, "fit": "3 cells of ZrSi₂(021) on 5 of Sn(100), with [11-2] along [012], in 93.0 Å² and 112 atoms; the film is strained by +4.2% and −2.3% in the plane and −0.3% along its normal", "values": {"work_of_separation_J_per_m2": 1.36, "shortest_distance_across_A": 2.63, "contact_potential_eV": 0.84}, "standard_errors": {}, "definitions": {"work_of_separation_J_per_m2": "The energy to part the interface into two relaxed slabs, with the film still strained.", "shortest_distance_across_A": "The shortest distance between an atom of the substrate and one of the film.", "contact_potential_eV": "The film's work function less the substrate's, on the bare faces that join."}, "search": ["the learned potential PET-MAD, with D3's dispersion, relaxed 32 placings, and has a work of separation of 1.47 J/m² for this one", "Sn ends, before relaxing and in one cell of its face, in Sn₂, Sn₂ at 2.9 Å", "ZrSi₂ ends, before relaxing and in one cell of its face, in Si, Si at 0.3 Å, Zr₂ at 1.2 Å, Si at 2.0 Å"], "other_endings": [], "bonding": "shortest distance across 2.63 Å (Si–Sn, the film's atom first); contacts within 1.17 times their covalent radii and 0.7 Å of both atoms' shortest: Si–Sn 10.8 per nm² at 2.63–2.89 Å, Zr–Sn 8.6 per nm² at 3.08–3.41 Å", "structure": {"cell_A": [[-6.371, 5.836, 0.0], [-9.556, -5.836, 0.0], [0.0, 0.0, 35.84]], "symbols": "Sn Sn Sn Sn Sn Sn Sn Sn Sn Sn Sn Sn Sn Sn Sn Sn Sn Sn Sn Sn Sn Sn Sn Sn Sn Sn Sn Sn Sn Sn Sn Sn Sn Sn Sn Sn Sn Sn Sn Sn Si Si Zr Zr Si Si Si Si Zr Zr Si Si Si Si Zr Zr Si Si Si Si Zr Zr Si Si Si Si Zr Zr Si Si Si Si Zr Zr Si Si Si Si Zr Zr Si Si Si Si Zr Zr Si Si Si Si Zr Zr Si Si Si Si Zr Zr Si Si Si Si Zr Zr Si Si Si Si Zr Zr Si Si", "substrate_atoms": 40, "positions_from_the_learned_potential_A": [[-9.99, 2.92, 6.58], [-13.18, 0.0, 6.62], [-11.79, -0.0, 9.34], [-4.95, -2.92, 9.32], [-9.99, 2.91, 11.95], [-12.81, 0.05, 12.38], [-12.41, -0.6, 15.34], [-4.93, -2.8, 14.54], [-6.81, 2.92, 6.58], [-9.99, 0.0, 6.62], [-8.61, -0.0, 9.34], [-8.13, 2.92, 9.32], [-6.9, 2.92, 12.11], [-9.67, -0.01, 12.4], [-9.64, 0.49, 15.59], [-8.03, 3.0, 14.87], [-3.62, 2.92, 6.58], [-6.81, 0.0, 6.62], [-5.42, -0.0, 9.34], [-4.95, 2.92, 9.32], [-3.87, 2.93, 12.3], [-6.49, -0.04, 12.19], [-6.55, 0.39, 15.19], [-4.53, 2.75, 15.31], [-9.99, -2.91, 6.58], [-3.62, 0.0, 6.62], [-2.24, -0.0, 9.34], [-11.32, -2.92, 9.32], [-10.36, -2.94, 12.37], [-3.29, 0.02, 12.33], [-3.54, -0.25, 15.39], [-10.83, -3.37, 15.45], [-6.81, -2.91, 6.58], [-0.44, 0.0, 6.62], [-14.98, -0.0, 9.34], [-8.13, -2.92, 9.32], [-7.29, -2.92, 12.37], [-0.1, 0.0, 12.18], [-15.66, -0.1, 15.31], [-7.8, -2.4, 15.51], [-7.13, 0.78, 29.26], [-4.84, -2.36, 28.79], [-9.72, 1.28, 28.2], [-7.68, -1.66, 28.02], [-12.43, 1.94, 27.33], [-7.25, 0.95, 26.94], [-5.95, -0.84, 26.02], [-10.36, 2.17, 25.6], [-8.8, -0.07, 24.94], [-6.69, -3.05, 24.68], [-8.3, 2.5, 24.01], [-6.35, -0.36, 23.67], [-5.04, -2.14, 22.72], [-9.46, 0.84, 22.38], [-7.88, -1.4, 21.69], [-8.95, 3.41, 21.44], [-7.38, 1.17, 20.76], [-5.41, -1.69, 20.41], [-10.47, 2.35, 19.48], [-8.53, -0.48, 19.12], [-6.92, -2.76, 18.48], [-8.07, 2.04, 18.16], [-6.43, -0.21, 17.74], [-10.77, 2.68, 17.16], [-10.32, -1.16, 29.26], [-8.02, -4.31, 28.79], [-12.91, -0.67, 28.2], [-10.87, -3.6, 28.02], [-15.61, -0.01, 27.33], [-10.44, -0.99, 26.94], [-9.14, -2.79, 26.02], [-13.55, 0.22, 25.6], [-11.98, -2.01, 24.94], [-9.88, -4.99, 24.68], [-11.48, 0.55, 24.01], [-9.53, -2.3, 23.67], [-8.22, -4.09, 22.72], [-12.65, -1.11, 22.38], [-11.07, -3.35, 21.69], [-12.15, 1.46, 21.43], [-10.58, -0.77, 20.78], [-8.63, -3.65, 20.38], [-13.68, 0.4, 19.43], [-11.74, -2.42, 19.1], [-10.14, -4.72, 18.38], [-11.22, 0.13, 18.2], [-9.67, -2.11, 17.65], [-13.85, 0.86, 17.08], [-3.95, 2.73, 29.26], [-1.65, -0.42, 28.79], [-6.54, 3.22, 28.2], [-4.5, 0.29, 28.02], [-9.24, 3.88, 27.33], [-4.07, 2.9, 26.94], [-2.77, 1.1, 26.02], [-7.18, 4.11, 25.6], [-5.61, 1.88, 24.94], [-3.51, -1.1, 24.68], [-5.11, 4.44, 24.01], [-3.16, 1.59, 23.67], [-1.85, -0.2, 22.72], [-6.28, 2.79, 22.38], [-4.68, 0.55, 21.69], [-15.33, -0.49, 21.43], [-4.19, 3.13, 20.75], [-2.21, 0.25, 20.38], [-7.28, 4.28, 19.44], [-5.35, 1.48, 19.09], [-3.72, -0.83, 18.45], [-4.85, 4.02, 18.14], [-3.28, 1.77, 17.64], [-7.66, 4.51, 17.11]], "relaxed_positions_A": [[-9.99, 2.92, 6.58], [-13.18, 0.0, 6.62], [-11.79, -0.0, 9.34], [-4.95, -2.92, 9.32], [-10.08, 2.9, 11.98], [-12.83, 0.05, 12.37], [-12.44, -0.58, 15.38], [-4.88, -2.71, 14.63], [-6.81, 2.92, 6.58], [-9.99, 0.0, 6.62], [-8.61, -0.0, 9.34], [-8.13, 2.92, 9.32], [-7.04, 2.94, 12.16], [-9.64, -0.05, 12.37], [-9.6, 0.51, 15.67], [-7.96, 2.98, 15.01], [-3.62, 2.92, 6.58], [-6.81, 0.0, 6.62], [-5.42, -0.0, 9.34], [-4.95, 2.92, 9.32], [-3.96, 2.94, 12.36], [-6.51, -0.03, 12.2], [-6.45, 0.31, 15.21], [-4.56, 2.77, 15.36], [-9.99, -2.91, 6.58], [-3.62, 0.0, 6.62], [-2.24, -0.0, 9.34], [-11.32, -2.92, 9.32], [-10.45, -2.93, 12.36], [-3.28, 0.02, 12.3], [-3.38, -0.19, 15.38], [-10.82, -3.32, 15.47], [-6.81, -2.91, 6.58], [-0.44, 0.0, 6.62], [-14.98, -0.0, 9.34], [-8.13, -2.92, 9.32], [-7.37, -2.9, 12.41], [-0.09, 0.01, 12.19], [-15.63, -0.0, 15.31], [-7.78, -2.45, 15.55], [-7.09, 0.78, 29.37], [-4.8, -2.36, 28.9], [-9.68, 1.28, 28.3], [-7.64, -1.66, 28.13], [-12.39, 1.94, 27.44], [-7.21, 0.95, 27.05], [-5.91, -0.84, 26.13], [-10.32, 2.17, 25.71], [-8.76, -0.07, 25.05], [-6.65, -3.05, 24.79], [-8.26, 2.5, 24.12], [-6.3, -0.36, 23.78], [-5.0, -2.14, 22.82], [-9.42, 0.84, 22.48], [-7.82, -1.4, 21.78], [-8.92, 3.4, 21.53], [-7.35, 1.17, 20.85], [-5.35, -1.7, 20.51], [-10.45, 2.34, 19.57], [-8.48, -0.49, 19.19], [-6.88, -2.76, 18.56], [-8.04, 2.06, 18.26], [-6.41, -0.2, 17.79], [-10.71, 2.67, 17.23], [-10.28, -1.16, 29.37], [-7.98, -4.31, 28.9], [-12.87, -0.67, 28.3], [-10.83, -3.6, 28.13], [-15.57, -0.01, 27.44], [-10.4, -0.99, 27.05], [-9.1, -2.79, 26.13], [-13.51, 0.22, 25.71], [-11.94, -2.01, 25.05], [-9.84, -4.99, 24.79], [-11.44, 0.55, 24.12], [-9.49, -2.3, 23.78], [-8.18, -4.09, 22.82], [-12.6, -1.1, 22.48], [-11.02, -3.35, 21.79], [-12.11, 1.46, 21.52], [-10.54, -0.79, 20.85], [-8.57, -3.64, 20.49], [-13.65, 0.4, 19.53], [-11.69, -2.44, 19.18], [-10.06, -4.72, 18.49], [-11.21, 0.13, 18.28], [-9.65, -2.11, 17.73], [-13.83, 0.86, 17.18], [-3.91, 2.73, 29.37], [-1.61, -0.41, 28.9], [-6.5, 3.22, 28.3], [-4.46, 0.29, 28.13], [-9.2, 3.88, 27.44], [-4.03, 2.9, 27.05], [-2.73, 1.1, 26.13], [-7.13, 4.11, 25.71], [-5.57, 1.88, 25.05], [-3.47, -1.1, 24.79], [-5.07, 4.44, 24.12], [-3.12, 1.59, 23.78], [-1.81, -0.2, 22.82], [-6.23, 2.79, 22.48], [-4.64, 0.55, 21.78], [-15.3, -0.49, 21.53], [-4.15, 3.12, 20.84], [-2.16, 0.24, 20.49], [-7.24, 4.27, 19.54], [-5.28, 1.46, 19.17], [-3.66, -0.83, 18.52], [-4.83, 4.02, 18.26], [-3.25, 1.76, 17.69], [-7.57, 4.55, 17.19]], "largest_force_eV_per_A": 0.034}, "run_times": ["structure search with the learned potential PET-MAD and D3 (112 atoms): 145 s on 16 vCPUs (AMD EPYC).", "r²SCAN+rVV10 relaxation of a slab in our DFT code, 3 runs (40 to 112 atoms): 62 to 206 s each on 16 vCPUs (AMD EPYC, Intel Xeon).", "r²SCAN+rVV10 single point of a slab in our DFT code, 3 runs (40 to 112 atoms): 35 to 380 s each on 16 vCPUs (AMD EPYC, Intel Xeon)."]}